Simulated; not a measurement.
{"formula": "LaNi2Rh3", "space_group": "P6/mmm", "property": "Bader charges", "method": {"name": "r²SCAN, with Bader's analysis of the density", "program": "our DFT code", "known_error": "In our tests on over 100 crystals, our DFT code's and VASP's mean charges of an element differed by 0.01 e in the median, and by about 0.3 e at most, in perchlorates, where our DFT code's match a calculation with all the electrons."}, "notes": ["A Bader charge is not an oxidation state: in a salt it's usually smaller, and in an alloy it also counts how the atoms share the space.", "Our own script averages the atoms' charges, and gives any maximum of the density on a bond between two like atoms of a non-metal or metalloid to those atoms.", "Electrons between the atoms, as in an electride, count as an atom's unless the density has a maximum there."], "structure": {"cell": {"a": 5.257, "c": 4.008}, "sites": [["La", "1a", 0, 0, 0], ["Ni", "2c", "1/3", "2/3", 0], ["Rh", "3g", 0.5, 0, 0.5]], "relaxed_in": "r²SCAN", "starting_structure": "a calculated one from the Materials Project"}, "values": {"mean_charges_e": {"La": 1.6, "Ni": -0.07, "Rh": -0.49}, "mean_basin_volumes_Å3": {"La": 19.7, "Ni": 12.1, "Rh": 17.3}}, "ground_state": {"method": "r²SCAN", "program": "our DFT code", "energy_above_hull_meV_per_atom": 6, "magnetic_order": "none"}, "run_times": {"this_property": ["Our DFT code, r²SCAN single point with Bader charges (6 atoms, 1,200 k-points): 24 s on 4 vCPUs (AMD EPYC)."]}}